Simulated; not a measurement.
{"formula": "Hg2PuO5", "space_group": "C2/c", "property": "Bader charges", "method": {"name": "r²SCAN, with Bader's analysis of the density", "program": "our DFT code", "known_error": "In our tests on over 100 crystals, our DFT code's and VASP's mean charges of an element differed by 0.01 e in the median, and by about 0.3 e at most, in perchlorates, where our DFT code's match a calculation with all the electrons."}, "notes": ["Sites are numbered by element in the order of the structure's list, and are given only where an element's atoms differ by 0.05 e or more.", "A Bader charge is not an oxidation state: in a salt it's usually smaller, and in an alloy it also counts how the atoms share the space.", "Our own script averages the atoms' charges, and gives any maximum of the density on a bond between two like atoms of a non-metal or metalloid to those atoms.", "The values leave out spin–orbit coupling.", "The remaining notes are on the crystal's structure and ground state.", "A partly filled 5f shell has several states in r²SCAN, and a calculation can end in one that is up to 0.1 eV per atom above the lowest, with another gap and another ranking of the magnetic orders.", "r²SCAN puts the filled 5f levels of plutonium too high and the empty ones too low, so the real gap may be much wider than r²SCAN's, as it was by 1.5 to 2 eV in our tests of three dioxides.", "r²SCAN can choose the wrong magnetic order, or give one to a crystal that really has none."], "caution": "The crystal's structure or ground state is in some doubt; see the notes after the results.", "structure": {"cell": {"a": 12.223, "b": 5.059, "c": 8.562, "beta": 108.41}, "sites": [["Hg", "8f", 0.1674, 0.3876, 0.3073], ["Pu", "4a", 0, 0, 0], ["O", "4e", 0, 0.2263, 0.25], ["O", "8f", 0.0819, 0.2671, 0.9551], ["O", "8f", 0.1603, 0.1728, 0.6443]], "relaxed_in": "r²SCAN", "starting_structure": "a calculated one from the Alexandria database"}, "values": {"mean_charges_e": {"Hg": 1.06, "Pu": 2.68, "O": -0.96}, "charges_of_unlike_sites_e": {"O1": -1.06, "O2": -0.87, "O3": -1.0}, "mean_basin_volumes_Å3": {"Hg": 21.0, "Pu": 14.3, "O": 13.9}}, "ground_state": {"method": "r²SCAN", "program": "our DFT code", "energy_above_hull_meV_per_atom": 82, "magnetic_order": "ferromagnetic"}, "notes_on_the_results": {"notes": ["The remaining notes are on the crystal's structure and ground state.", "The ground state's moments on plutonium are the spins alone, without the orbital moments that spin–orbit coupling brings. The real moments on plutonium, and their order, may be quite different, or they may vanish."]}, "run_times": {"this_property": ["Our DFT code, r²SCAN single point with Bader charges (16 atoms, 240 k-points, spin-polarised): 84 s on 16 vCPUs (Intel Xeon)."]}}